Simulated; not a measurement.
{"formula": "Zr2SeS3", "space_group": "Pmn2_1", "property": "lattice thermal conductivity", "of": {"temperature_K": 300}, "method": {"name": "the phonons' Boltzmann equation with three-phonon, four-phonon and isotope scattering, and wave-like tunnelling between branches, on forces from r²SCAN+rVV10", "program": "The DFT code, phono3py 4.13 and FourPhonon 1.3, with our own scripts for the force constants", "known_error": "In our test of r²SCAN+rVV10 near 300 K on 14 crystals of layers or chains, and none of molecules, it was typically a factor of 1.4 from the measured value, and mostly too high."}, "notes": ["Se and S are ordered here on sites with like surroundings, over which a real sample may mix them at random. The conductivity is the ordered model's. Scattering by disorder is left out, so the disordered alloy's may be several times lower, above all where it mixes unlike masses.", "The conductivity is a mean over directions, for the perfect lattice as it is at 0 K, whether or not that survives to this temperature.", "The force constants were fitted to the forces in 118 randomly displaced supercells, with Born charges found by perturbation theory with r²SCAN.", "Across weak bonds the value is the least sure: in three layered crystals, other random supercells moved it by 11 to 24%, and the ratio of the best direction to the worst by up to 37%.", "The strongest bonds set the cubic forces' share, which says little of a loosely held atom.", "The carriers' medians are weighted by the heat that each mode carries, and that of the free path needn't be the product of the other two. These medians follow whichever modes still carry the heat, so more scattering can raise them.", "The carriers' speed along a direction is only its part that way, and the figures that name no direction are of the mean.", "Branches are counted from the lowest at each wavevector.", "The phonons' mesh has 765 wavevectors, and a listed mode's share of the heat is that of all its equivalent wavevectors together. The modes nearest Γ also stand for the longer waves that the mesh misses, so their shares, and those of the lowest frequencies, depend on the mesh.", "Tunnelling between branches is in the conductivity, and is left out of the shares of the heat and of the medians.", "An element's sites are numbered in the order in which the structure lists them.", "Wavevectors q are in the reciprocal axes of the conventional cell."], "caution": "The crystal's structure or ground state is in some doubt; see the notes after the results.", "values": {"conductivity_W_per_m_K": 7.4, "conductivity_by_axis_W_per_m_K": {"a": 11, "b": 9.6, "c": 2.1}, "isotopically_pure_conductivity_W_per_m_K": 7.5, "conductivity_in_100_nm_grains_W_per_m_K": 4.2, "conductivity_by_axis_within_one_100_nm_grain_W_per_m_K": {"a": 6.3, "b": 5.1, "c": 1.1}, "frequency_below_which_heat_is_carried_in_100_nm_grains_cm-1": {"50%": 63, "90%": 134}, "percent_of_heat_by_the_lowest_three_branches_in_100_nm_grains": 33, "lattice_thermal_diffusivity_mm2_per_s": 4.7, "isochoric_heat_capacity_MJ_per_m3_K": 1.59, "heat_carriers": {"median_free_path_nm": 73, "median_speed_km_per_s": 3.1, "median_lifetime_ps": 30, "percent_of_heat_capacity_that_carries_half_the_heat": 1.1}, "heat_carriers_along_the_best_direction": {"median_speed_km_per_s": 3.0, "median_lifetime_ps": 20, "percent_of_heat_capacity_that_carries_half_the_heat": 0.83}, "heat_carriers_along_the_worst_direction": {"median_speed_km_per_s": 1.6, "median_lifetime_ps": 47, "percent_of_heat_capacity_that_carries_half_the_heat": 0.19}, "frequency_below_which_heat_is_carried_cm-1": {"50%": 42, "90%": 123}, "percent_of_heat_by_frequency_cm-1": {"0 to 20": 8, "20 to 40": 39, "40 to 60": 20, "60 to 80": 5, "80 to 100": 9, "100 to 120": 8, "120 to 140": 6, "over 140": 4}, "percent_of_heat_by_branch": {"1": 16, "2": 16, "3": 7, "4": 18, "5": 11, "6": 5, "7 to 36": 27}, "modes_that_carry_the_most_heat": [{"branch": 4, "at": "q = (0, 1/9, 1/5)", "equivalent_wavevectors": 4, "frequency_cm-1": 33, "speed_km_per_s": 5.3, "lifetime_ps": 76, "percent_of_heat": 3.7}, {"branch": 4, "at": "q = (1/17, 1/9, 1/5)", "equivalent_wavevectors": 8, "frequency_cm-1": 45, "speed_km_per_s": 5.3, "lifetime_ps": 33, "percent_of_heat": 2.8}, {"branch": 4, "at": "q = (1/17, 0, 1/5)", "equivalent_wavevectors": 4, "frequency_cm-1": 31, "speed_km_per_s": 4.7, "lifetime_ps": 71, "percent_of_heat": 2.6}, {"branch": 4, "at": "q = (0, 1/9, 0)", "equivalent_wavevectors": 2, "frequency_cm-1": 32, "speed_km_per_s": 5.5, "lifetime_ps": 78, "percent_of_heat": 2.5}, {"branch": 2, "at": "q = (1/17, 0, 1/5)", "equivalent_wavevectors": 4, "frequency_cm-1": 20, "speed_km_per_s": 3.3, "lifetime_ps": 120, "percent_of_heat": 2.1}, {"branch": 2, "at": "q = (0, 1/9, 1/5)", "equivalent_wavevectors": 4, "frequency_cm-1": 21, "speed_km_per_s": 3.2, "lifetime_ps": 110, "percent_of_heat": 2.0}, {"branch": 2, "at": "q = (1/17, 0, 0)", "equivalent_wavevectors": 2, "frequency_cm-1": 19, "speed_km_per_s": 3.5, "lifetime_ps": 170, "percent_of_heat": 1.9}, {"branch": 5, "at": "q = (1/17, 1/9, 2/5)", "equivalent_wavevectors": 8, "frequency_cm-1": 47, "speed_km_per_s": 4.9, "lifetime_ps": 30, "percent_of_heat": 1.9}], "heat_capacity_weighted_anharmonic_linewidth_percent_of_frequency": 3.8, "cubic_forces_at_classical_thermal_displacements_percent_of_harmonic": 17, "four_phonon_percent_of_heat_carrying_phonons_scattering": 8, "tunnelling_percent_of_conductivity": 3}, "structure": {"cell": {"a": 3.703, "b": 6.414, "c": 12.077}, "sites": [["Zr", "2a", 0, 0.0809, 0], ["Zr", "2a", 0, 0.4149, 0.4979], ["Se", "2a", 0, 0.7504, 0.3647], ["S", "2a", 0, 0.0827, 0.6166], ["S", "2a", 0, 0.4153, 0.1155], ["S", "2a", 0, 0.7496, 0.8797]], "relaxed_in": "r²SCAN+rVV10", "starting_structure": "a calculated one from the Open Quantum Materials Database"}, "ground_state": {"method": "r²SCAN+rVV10", "program": "dft", "energy_above_hull_meV_per_atom": 6, "magnetic_order": "none"}, "notes_on_the_results": {"notes": ["The conductivity would be 10% higher without four-phonon scattering, and 4% lower in the relaxation-time approximation.", "Our own correction for the longest sound waves, which phono3py's mesh samples poorly, gives 10% of the conductivity.", "The grains' walls are taken to scatter every phonon. The conductivity in grains includes 0.20 W/(m K) of tunnelling, which was calculated again with the walls' scattering added to the modes' widths. The values by axis within one grain include tunnelling.", "By the fitted force constants, the lowest optical mode at Γ is 22 cm⁻¹, moving the atoms mostly along b, with 54% of its kinetic energy on Zr (27% on Zr2 and 27% on Zr1), 26% on S and 20% on Se; and the lowest mode of the waves that double the cell, at q = (0, 0, 1/2), is 16 cm⁻¹, moving the atoms mostly along a, with 52% of its kinetic energy on Zr (26% on Zr2 and 26% on Zr1), 26% on S and 22% on Se. Under 40 cm⁻¹ the fit can be off by tens of cm⁻¹, and can hide a weak instability. A mode can be low because its atoms are heavy, so these shares needn't show which atom is held most loosely.", "A separate calculation of its harmonic spectrum, by frozen waves, found no imaginary mode at its own wavevectors.", "The remaining notes are on the crystal's structure and ground state.", "At its size, the gap in r²SCAN+rVV10 is typically 20 to 40% too narrow, by our tests, and can be under half the real one."]}, "run_times": {"this_property": ["Drawing of randomly displaced supercells: 1 s on 4 vCPUs (AMD EPYC).", "r²SCAN+rVV10 single point, 122 runs: from 8 s (36 atoms, 10 k-points) to 29 s (60 atoms, 2×2×2 k-mesh) on 16 vCPUs, summing to 31 min.", "r²SCAN DFPT permittivity and Born charges with their ground state (12 atoms, 80 k-points, 416-point k-mesh for the density and further k-points of its own for the field's response): 90 s on 16 vCPUs (AMD EPYC).", "phono3py and FourPhonon, phonon Boltzmann transport with three-phonon scattering and randomly sampled four-phonon processes, after a fit of force constants to given forces (12 atoms, 765 three-phonon q-points): 3.6 min on 16 vCPUs (AMD EPYC).", "Together these used 9.7 vCPU-hours."]}}